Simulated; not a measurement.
{"formula": "BiCu3S3", "space_group": "P2_12_12_1", "property": "large polarons", "method": {"name": "r²SCAN, by Fröhlich's model and Feynman's solution of it, from the band masses, the Born charges and the vibrations at Γ", "program": "dft", "known_error": "In our tests on six simple semiconductors and halides, the electrons' coupling lay within 20% of the value that follows from measurements in five (listed by Devreese, arXiv:cond-mat/0004497) and was half of it in CuCl (whose measured phonon we took from memory), and holes, edges of d or f bands and compounds of Pb, Bi or Po weren't tested."}, "notes": ["Spin–orbit coupling is left out. Where an edge is made of the levels of Bi, other than s levels, it can change that carrier's mass severalfold, and the other values change with the mass.", "Masses are in electron masses, at the polar phonons' energy from each band edge, and α is the Fröhlich coupling. The model leaves out short-range forces, which can trap a carrier whatever its α.", "Here k is in the reciprocal vectors of the cell that is given.", "The remaining notes are on the crystal's structure and ground state.", "r²SCAN puts Cu's and Ag's filled d levels too high, so such a compound's gap is typically 0.6 to 1.1 eV too narrow, and can close.", "With spin–orbit coupling a gap in r²SCAN is usually too narrow, so it needn't be nearer the real one than the gap without."], "caution": "Some of these results are doubtful; see the notes after them.", "structure": {"cell": {"a": 6.659, "b": 7.73, "c": 10.46}, "sites": [["Bi", "4a", 0.1232, 0.1961, 0.263], ["Cu", "4a", 0.0256, 0.5599, 0.5417], ["Cu", "4a", 0.0645, 0.1734, 0.5962], ["Cu", "4a", 0.1282, 0.3637, 0.9145], ["S", "4a", 0.0932, 0.8088, 0.4271], ["S", "4a", 0.1019, 0.8271, 0.0585], ["S", "4a", 0.118, 0.5514, 0.7491]], "relaxed_in": "r²SCAN", "starting_structure": "a measured one from the Crystallography Open Database"}, "values": {"electron_frohlich_coupling": 0.693, "electron_polaron_binding_meV": 14, "electron_polaron_mass_m_e": 0.86, "hole_frohlich_coupling": 0.787, "hole_polaron_binding_meV": 17, "hole_polaron_mass_m_e": 1.3, "mean_longitudinal_polar_phonon_meV": 21}, "ground_state": {"method": "r²SCAN", "program": "dft", "energy_above_hull_meV_per_atom": 12, "magnetic_order": "none"}, "notes_on_the_results": {"notes": ["ε∞ is 10.29 and ε₀ is 14.0, and 1/ε∞ − 1/ε₀, as a mean over directions, is 0.0255. The longitudinal polar modes that screen most lie between 8 and 37 meV. One mean stands for them only roughly.", "Electrons, at a point near k = (0.5, 0.12, 0.5): the conductivity mass is 0.75, and α uses ⟨√m⟩² = 1.0, over 2 bands. Summed over the polar modes, α is 0.69, and with a mean phonon of 21 meV the length √(ħ/2mω) is 13.6 Å. The polaron is bound by 14.5 meV, and its mass is 0.86. By direction and band, the masses run from about 0.30 to 3.0 or more, so one mass stands for them only roughly. Another valley at a point near k = (0, 0.23, 0), 0.12 eV further from the gap, is left out.", "Holes, at Γ: the conductivity mass is 1.0, and α uses ⟨√m⟩² = 1.3. Summed over the polar modes, α is 0.79, and with a mean phonon of 21 meV the length √(ħ/2mω) is 11.8 Å. The polaron is bound by 16.6 meV, and its mass is 1.3. With the band's anisotropy, the coupling adds to the polaron's mass, to first order, as α = 1.04 would in a round band. By direction and band, the masses run from about 0.47 to 5.3 or more, so one mass stands for them only roughly.", "Each band within 0.12 eV of an edge is calculated out to 0.4 Å⁻¹ from it, and interpolated smoothly between the calculated directions. The conductivity mass is from the carriers' mean squared speed in those bands, by Boltzmann's weights. Their kT is set to two fifths of the phonons' energy, so that a parabolic band's current would be carried at that energy.", "For the coupling and the range of masses, a band is taken as a parabola in each direction, which understates α and the polaron's mass where it flattens further out. Where it doesn't reach the phonons' energy, the parabola is fitted where it comes nearest to that, and is rough. In the coupling, a split-off band counts by its Boltzmann factor at 300 K, or is left out if it's over 0.04 eV away and flat in some direction. A polaron's mass is the conductivity mass times the factor that Feynman's whole solution gives for the ellipsoid that best fits its band.", "With so narrow a calculated gap, ε∞ and a light band's mass can be far off, and the polarons' values with them.", "The remaining notes are on the crystal's structure and ground state.", "The ground state's band edges weren't searched for again with spin–orbit coupling, so its gap with that may be too wide."]}, "run_times": {"this_property": ["r²SCAN DFPT Γ-point phonons, permittivity and Born charges with their ground state (28 atoms, 54 k-points, further k-points of its own for the field's response): 6.0 min on 16 vCPUs (AMD EPYC).", "r²SCAN single point with band energies, 2 runs (28 atoms, 54 k-points): 48 s (bands at 56 k-points) and 72 s (bands at 98 k-points) on 16 vCPUs (AMD EPYC).", "r²SCAN single point with band energies, 4 runs (28 atoms, 54 k-points): from 18 s (bands at 1 k-point) to 2.4 min (bands at 169 k-points) on 16 vCPUs, summing to 3.5 min.", "Together these used 3.1 vCPU-hours."]}}